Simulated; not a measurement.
{"formula": "LuOBr", "space_group": "P4/nmm", "property": "large polarons", "method": {"name": "r²SCAN+rVV10, by Fröhlich's model and Feynman's solution of it, from the band masses, the Born charges and the vibrations at Γ, with the response to a field in r²SCAN", "program": "dft", "known_error": "In our tests on six simple semiconductors and halides, the electrons' coupling lay within 20% of the value that follows from measurements in five (listed by Devreese, arXiv:cond-mat/0004497) and was half of it in CuCl (whose measured phonon we took from memory), and holes, edges of d or f bands and compounds of Pb, Bi or Po weren't tested."}, "notes": ["Spin–orbit coupling is left out. Where an edge is made of the levels of Br, other than s levels, it can change that carrier's mass severalfold, and the other values change with the mass.", "Masses are in electron masses, at the polar phonons' energy from each band edge, and α is the Fröhlich coupling. The model leaves out short-range forces, which can trap a carrier whatever its α.", "The remaining notes are on the crystal's structure and ground state.", "A real form can lie above another if it is made at high pressure or temperature. DFT can also misrank two forms, as r²SCAN puts rutile above anatase, and hcp Co above bcc.", "The gap in r²SCAN+rVV10 is typically 20 to 30% too narrow, by our tests."], "values": {"electron_frohlich_coupling": 2.93, "electron_polaron_binding_meV": 91, "electron_polaron_mass_m_e": 1.1, "hole_frohlich_coupling": 4.63, "hole_polaron_binding_meV": 150, "hole_polaron_mass_m_e": null, "mean_longitudinal_polar_phonon_meV": 30}, "structure": {"origin_choice": 2, "cell": {"a": 3.743, "c": 8.298}, "sites": [["Lu", "2c", 0.25, 0.25, 0.1334], ["O", "2a", 0.75, 0.25, 0], ["Br", "2c", 0.25, 0.25, 0.67]], "relaxed_in": "r²SCAN+rVV10", "starting_structure": "a measured one from the Crystallography Open Database"}, "ground_state": {"method": "r²SCAN+rVV10", "program": "dft", "energy_above_hull_meV_per_atom": 13, "magnetic_order": "none"}, "notes_on_the_results": {"notes": ["ε∞ is 4.02 and ε₀ is 13.7, and 1/ε∞ − 1/ε₀, as a mean over directions, is 0.168. The longitudinal polar modes that screen most lie between 11 and 72 meV. One mean stands for them only roughly.", "Electrons, at Γ: the conductivity mass is 0.52, and α uses ⟨√m⟩² = 0.58. Summed over the polar modes, α is 2.93, and with a mean phonon of 30 meV the length √(ħ/2mω) is 14.8 Å. The polaron is bound by 91.0 meV, and its mass is 1.1. With the band's anisotropy, the coupling adds to the polaron's mass, to first order, as α = 3.36 would in a round band. By direction and band, the masses run from about 0.39 to 1.6 or more, so one mass stands for them only roughly.", "Holes, at Γ: the conductivity mass is 1.3, and α uses ⟨√m⟩² = 1.4. Summed over the polar modes, α is 4.63, and with a mean phonon of 30 meV the length √(ħ/2mω) is 9.6 Å. The polaron is bound by 150 meV, and its mass is 5.4. With the band's anisotropy, the coupling adds to the polaron's mass, to first order, as α = 5.67 would in a round band. By direction and band, the masses run from about 0.38 to 2.3 or more, so one mass stands for them only roughly. The polaron's mass counts as no value, since at so strong a coupling it rises steeply with any error in α, and the carrier may trap itself.", "Each band within 0.12 eV of an edge is calculated out to 0.4 Å⁻¹ from it, and interpolated smoothly between the calculated directions. The conductivity mass is from the carriers' mean squared speed in those bands, by Boltzmann's weights. Their kT is set to two fifths of the phonons' energy, so that a parabolic band's current would be carried at that energy.", "For the coupling and the range of masses, a band is taken as a parabola in each direction, which understates α and the polaron's mass where it flattens further out. Where it doesn't reach the phonons' energy, the parabola is fitted where it comes nearest to that, and is rough. In the coupling, a split-off band counts by its Boltzmann factor at 300 K, or is left out if it's over 0.04 eV away and flat in some direction. A polaron's mass is the conductivity mass times the factor that Feynman's whole solution gives for the ellipsoid that best fits its band.", "The remaining notes are on the crystal's structure and ground state.", "The crystal lies 13 meV per atom above another structure of this formula, one from Alexandria in space group R-3m."]}, "run_times": {"this_property": ["r²SCAN+rVV10 finite-difference Γ-point phonons with their ground state (6 atoms, 72 k-points): 38 s on 4 vCPUs (AMD EPYC).", "r²SCAN DFPT permittivity and Born charges with their ground state (6 atoms, 72 k-points, further k-points of its own for the field's response): 22 s on 4 vCPUs (AMD EPYC).", "r²SCAN+rVV10 single point with band energies (6 atoms, 72 k-points, bands at 49 k-points): 8 s on 4 vCPUs (AMD EPYC).", "Together these used 4.5 vCPU-minutes."]}}